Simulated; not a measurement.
{"formula": "Li4MnRhO6", "space_group": "C2", "property": "magnetic ground state among collinear orders", "method": {"name": "r²SCAN+U (U = 1.7 eV on Mn)", "program": "dft", "known_error": "On oxides and halides with a U in our tests, it told rightly whether a magnet has a net moment or is an antiferromagnet in 158 of 184, missed measured ordered moments by 0.3 μB on average, and gave an order to 10 of 11 that really have none. Its competing phases and elements may have used any of our builds. Put on one zero, their energies agreed within 0.13 meV per atom in nine of ten, but about one magnetic run in fifty ended in another state."}, "notes": ["The moments are spins alone, and a site's is that within a sphere whose radius is about 0.4 of its atom's shortest bond. That holds only a third to three quarters of a 4d or 5d ion's spin.", "A label such as O1 counts that element's sites, in the structure's order."], "caution": "Some of these results are doubtful; see the notes after them.", "structure": {"cell": {"a": 5.046, "b": 8.628, "c": 5.046, "beta": 110.08}, "sites": [["Li", "2a", 0, 0, 0], ["Li", "2a", 0, 0.3204, 0], ["Li", "2a", 0, 0.6662, 0], ["Li", "2b", 0, 0.1677, 0.5], ["Mn", "2b", 0, 0.4957, 0.5], ["Rh", "2b", 0, 0.8335, 0.5], ["O", "4c", 0.2264, 0.6579, 0.7297], ["O", "4c", 0.2375, 0.4885, 0.2738], ["O", "4c", 0.2403, 0.343, 0.7326]], "relaxed_in": "r²SCAN+U (U = 1.7 eV on Mn)", "starting_structure": "a calculated one from the Open Quantum Materials Database"}, "values": {"magnetic_order": "antiferromagnetic", "kind_of_order_is_decided_in_this_method": true, "net_moment_μB_per_formula_unit": 0.0, "site_moments_μB": {"Mn": [2.64, -2.64], "Rh": [0.52, -0.52], "O1": [0.03, -0.03], "O2": [0.13, -0.13]}, "list_of_orders": [{"order": "spins opposed in half of the Mn–Rh pairs at 2.88 Å, none at 2.91 Å, half of the Mn–Mn pairs at 5.00 Å, half of the Mn–Rh pairs at 5.01 Å and half of the Mn–Mn pairs at 5.04 Å", "energy_meV_per_magnetic_atom": -7.9}, {"order": "the ground state's order (spins opposed in all of the Mn–Rh pairs at 2.88 Å, none at 2.91 Å, all of the Mn–Mn pairs at 5.00 Å, none of the Mn–Rh pairs at 5.01 Å and half of the Mn–Mn pairs at 5.04 Å)", "energy_meV_per_magnetic_atom": -7.1}, {"order": "spins opposed in half of the Mn–Rh pairs at 2.88 Å, none at 2.91 Å, half of the Mn–Mn pairs at 5.00 Å, half of the Mn–Rh pairs at 5.01 Å and all of the Mn–Mn pairs at 5.04 Å", "energy_meV_per_magnetic_atom": -6.9}, {"order": "Mn opposed to Rh (spins opposed in all of the Mn–Rh pairs at 2.88 Å, all at 2.91 Å, none of the Mn–Mn pairs at 5.00 Å, all of the Mn–Rh pairs at 5.01 Å and none of the Mn–Mn pairs at 5.04 Å)", "energy_meV_per_magnetic_atom": -4.4}, {"order": "parallel spins", "energy_meV_per_magnetic_atom": 0}]}, "ground_state": {"method": "r²SCAN+U", "program": "dft", "energy_above_hull_meV_per_atom": 12}, "notes_on_the_results": {"notes": ["By their coarse meshes of k-points, the list's energies can be several meV off.", "Spins are opposed in all of the Mn–Rh pairs at 2.88 Å and in none at 2.92 Å.", "This is the lowest state found from 18 collinear starts. The list's distances and energies, per Mn or Rh atom, are from rougher runs with fewer k-points, on the structure relaxed from parallel spins. With the two compared states relaxed and with the full k-points, this state lies 7.9 meV per Mn or Rh atom below parallel spins. The order that is lowest in the list has no final run to set against this one, so the pattern of the opposed spins is in doubt. The list leaves out further states, from −6.6 up.", "The electrons with a U may settle in several states, and this is the lowest that a search found in this cell.", "The crystal has moments on Rh, which has no U, and in our tests on such compounds so narrow a gap in r²SCAN+U was typically a seventh of HSE06's.", "The ground state leaves out spin–orbit coupling, which is strong on Rh, and can change or remove the moments, and with them the order and any gap."]}}